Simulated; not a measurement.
{"formula": "RhPdPt2", "space_group": "R-3m", "property": "Bader charges", "method": {"name": "r²SCAN, with Bader's analysis of the density", "program": "our DFT code", "known_error": "In our tests on over 100 crystals, our DFT code's and VASP's mean charges of an element differed by 0.01 e in the median, and by about 0.3 e at most, in perchlorates, where our DFT code's match a calculation with all the electrons."}, "notes": ["A Bader charge is not an oxidation state: in a salt it's usually smaller, and in an alloy it also counts how the atoms share the space.", "Our own script averages the atoms' charges, and gives any maximum of the density on a bond between two like atoms of a non-metal or metalloid to those atoms.", "Electrons between the atoms, as in an electride, count as an atom's unless the density has a maximum there.", "The values leave out spin–orbit coupling.", "The remaining notes are on the crystal's structure and ground state.", "The magnetic orders were compared without spin–orbit coupling, which is strong on Rh, and can change which is lowest.", "r²SCAN can give a metal moments that are too large, or that the real one lacks, and can choose the wrong order."], "values": {"mean_charges_e": {"Rh": 0.2, "Pd": 0.07, "Pt": -0.14}, "mean_basin_volumes_Å3": {"Rh": 13.7, "Pd": 14.3, "Pt": 15.8}}, "structure": {"cell": {"a": 2.757, "c": 27.186}, "sites": [["Rh", "3a", 0, 0, 0], ["Pd", "3b", 0, 0, 0.5], ["Pt", "6c", 0, 0, 0.2515]], "relaxed_in": "r²SCAN", "starting_structure": "a calculated one from the Alexandria database"}, "ground_state": {"method": "r²SCAN", "program": "our DFT code", "energy_above_hull_meV_per_atom": 6, "magnetic_order": "ferromagnetic"}, "run_times": {"this_property": ["Our DFT code, r²SCAN single point with Bader charges (4 atoms, 3,456 k-points, spin-polarised): 82 s on 4 vCPUs (Intel Xeon)."]}}